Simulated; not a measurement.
{"formula": "GaS", "space_group": "P6_3/mmc", "property": "spin–orbit splittings at the band edges", "method": {"name": "r²SCAN with spin–orbit coupling", "program": "dft", "known_error": "In our tests on 11 semiconductors with no atom heavier than tellurium, r²SCAN's split-off energies were typically 5% under the measured ones (in Carrier and Wei, arXiv:cond-mat/0403409), while its gaps are usually too narrow, and its spin splittings have had only one test against measurement (Sakano et al., arXiv:1205.3005)."}, "notes": ["The bands, and so the gap, were made self-consistent with spin–orbit coupling, with no atom moved.", "The crystal has an inversion, which with time reversal keeps every level twofold, so no band's spins are split.", "The remaining notes are on the crystal's structure and ground state.", "The gap in r²SCAN+rVV10 is typically 20 to 30% too narrow, by our tests."], "structure": {"cell": {"a": 3.579, "c": 15.565}, "sites": [["Ga", "4f", "1/3", "2/3", 0.1717], ["S", "4f", "1/3", "2/3", 0.6029]], "relaxed_in": "r²SCAN+rVV10", "starting_structure": "a measured one from the Crystallography Open Database"}, "values": {"r²SCAN_gap_without_the_coupling_eV": 1.91, "r²SCAN_gap_with_the_coupling_eV": 1.91, "valence_top_at": "Γ", "conduction_bottom_at": "M", "valence_spin_splitting_meV": 0, "valence_spin_splitting_coefficient_α_eV_Å": 0, "conduction_spin_splitting_meV": 0, "conduction_spin_splitting_coefficient_α_eV_Å": 0}, "measured": ["The measured band gap is 2.59 eV, an indirect gap, at 77 K, taken here to be of the form with space group P6_3/mmc (quoted by Cardona et al., arXiv:2211.03366, 2022).", "A measured gap includes the effects of vibrations and of spin–orbit coupling, which usually narrow it, and an optical one is lower again by the exciton's binding. Where the gap is indirect, a value that isn't said to be direct or indirect may be the lowest direct gap.", "Measured: band gap 2.5 eV."], "ground_state": {"method": "r²SCAN+rVV10", "program": "dft", "energy_above_hull_meV_per_atom": 0, "magnetic_order": "none"}, "notes_on_the_results": {"notes": ["Without the coupling, neither edge is a threefold level that lies clear of the other bands, so no split-off energy is given."]}, "run_times": {"this_property": ["r²SCAN single point, 2 runs (8 atoms): 4 s (98 k-points) and 5 s (363 k-points) on 4 vCPUs (Intel Xeon).", "r²SCAN single point with band energies, 2 runs (8 atoms, 98 k-points): 4 s (bands at 8 k-points) and 6 s (bands at 53 k-points) on 4 vCPUs (Intel Xeon).", "r²SCAN+SOC single point with band energies (8 atoms, 98 k-points, with a search for the band edges): 94 s on 16 vCPUs (Intel Xeon).", "Together these used 26 vCPU-minutes."]}}